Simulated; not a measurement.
{"formula": "HfZr9Al2", "space_group": "P4/mmm", "property": "relaxed structure and formation energy", "method": {"name": "r²SCAN", "program": "dft", "known_error": "On alloys and other crystals with few anions or none in our tests, it missed measured formation enthalpies by 0.05 eV per atom and volumes by 1.5% on average. Its competing phases and elements may have used any of our builds. Put on one zero, their energies agreed within 0.13 meV per atom in nine of ten, but about one magnetic run in fifty ended in another state."}, "notes": ["A learned potential took the relaxation's first steps, and DFT finished it. No distortion of lower symmetry was looked for, except any that an order of spins or orbitals brings, so the crystal may be unstable against one.", "The values with spin–orbit coupling rest on a further run, with no atom moved. All the others leave it out.", "The hull is built from a list of measured and predicted phases of these elements, in the same method. Most of those were relaxed by a learned potential and then loosely by DFT, which in a few left the potential's cell as it was.", "In our tests the cohesive energies of 22 transition metals missed by 0.4 eV per atom on average, and a compound carries its elements' errors in proportion.", "The states at the Fermi level are averaged over about 0.1 eV.", "A label such as Zr1 counts that element's sites, in the structure's order.", "The formation energy is relative to hcp Hf, ω-Zr (lower in r²SCAN than its usual form) and fcc Al.", "Our list of phases has no other structure of this formula, so none was compared."], "values": {"formation_energy_eV_per_atom": -0.171, "energy_above_hull_meV_per_atom": 43, "cohesive_energy_eV_per_atom": 5.57, "band_gap_eV": 0.0, "states_at_fermi_level_per_eV_per_atom": 0.95, "unenhanced_sommerfeld_coefficient_mJ_per_K2_per_mol_of_atoms": 2.24, "density_g_per_cm3": 6.7, "volume_Å3_per_atom": 21.77, "magnetic_order": "none", "formation_energy_with_spin_orbit_eV_per_atom": -0.172, "band_gap_with_spin_orbit_eV": 0.0, "states_at_fermi_level_with_spin_orbit_per_eV_per_atom": 0.94, "dimensions_of_bonding": 3, "is_polar": false, "nearest_neighbours_Å": {"Zr–Zr": 3.08, "Zr–Al": 3.11, "Hf–Zr": 3.13}, "neighbours": {"Hf": "12 Zr (4 at 3.13 and 8 at 3.19 Å) [cuboctahedron]", "Zr1": "4 Hf at 3.13 Å and 8 Zr at 3.19 Å [cuboctahedron]", "Zr2": "8 Zr (4 at 3.08 and 4 at 3.13 Å) and 4 Al at 3.11 Å [cuboctahedron]", "Zr3": "8 Zr (4 at 3.08 and 4 at 3.13 Å) and 4 Al at 3.13 Å [cuboctahedron]", "Zr4": "2 Al at 3.11 Å, 8 Zr (6 at 3.13 and 2 at 3.19 Å) and 2 Hf at 3.19 Å [cuboctahedron]", "Al": "12 Zr (8 at 3.11 and 4 at 3.13 Å) [cuboctahedron]"}, "lowest_mixture_of_other_formulas": [{"formula": "Zr3Al", "space_group": "Pm-3m", "share_of_atoms": 0.667, "formation_energy_eV_per_atom": -0.309, "structure_is_from": "the Materials Project"}, {"formula": "HfZr2", "space_group": "P6/mmm", "share_of_atoms": 0.25, "formation_energy_eV_per_atom": -0.03, "structure_is_from": "OQMD"}, {"formula": "Zr", "share_of_atoms": 0.083}], "energy_above_that_mixture_meV_per_atom": 43}, "structure": {"cell": {"a": 4.429, "c": 13.318}, "sites": [["Hf", "1a", 0, 0, 0], ["Zr", "1c", 0.5, 0.5, 0], ["Zr", "2e", 0, 0.5, 0.5], ["Zr", "2h", 0.5, 0.5, 0.3388], ["Zr", "4i", 0, 0.5, 0.1726], ["Al", "2g", 0, 0, 0.3365]], "relaxed_in": "r²SCAN", "before_relaxation": {"source": "a calculated one from the Alexandria database", "space_group": "P4/mmm", "cell": {"a": 4.434, "c": 13.305}, "sites": [["Hf", "1a", 0, 0, 0], ["Zr", "1c", 0.5, 0.5, 0], ["Zr", "2e", 0, 0.5, 0.5], ["Zr", "2h", 0.5, 0.5, 0.3381], ["Zr", "4i", 0, 0.5, 0.1717], ["Al", "2g", 0, 0, 0.3361]]}}, "notes_on_the_results": {"notes": ["The relaxed crystal is itself among the listed phases, one from Alexandria.", "No lower state came from starting with parallel or opposed spins."]}, "run_times": {"relaxation_and_ground_state": ["The learned potential PET-MAD, first guess at the structure, which DFT may not use (12 atoms): 13 s on 4 vCPUs (AMD EPYC).", "r²SCAN single point, 23 runs (12 atoms): from 11 s (128 k-points, light settings) to 41 s (128 k-points, spin-polarised, light settings) on 4 vCPUs (AMD EPYC), summing to 7.5 min.", "r²SCAN relaxation (12 atoms, 144 k-points, 5 steps): 15 s on 16 vCPUs (AMD EPYC).", "r²SCAN single point with band energies (12 atoms, 243 k-points, bands at 103 k-points): 10 s on 16 vCPUs (AMD EPYC).", "r²SCAN single point with density of states (12 atoms, 147 k-points, 1,176-point k-mesh for the density of states): 10 s on 16 vCPUs (AMD EPYC).", "r²SCAN+SOC single point with density of states (12 atoms, 147 k-points, 1,176-point k-mesh for the density of states): 47 s on 16 vCPUs (AMD EPYC).", "Together these used 53 vCPU-minutes."]}}